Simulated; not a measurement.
{"formula": "BaCa4Co2N4", "space_group": "P4/ncc", "property": "phonon spectrum", "method": {"name": "harmonic phonons by finite displacements in r²SCAN", "program": "The DFT code for the forces and phonopy 4.13 for the interpolation, with our own scripts for the force constants and sums", "known_error": "In our tests of r²SCAN on magnetic insulators, mostly with a U, the highest optical frequency at Γ, without any longitudinal shift, was typically 1% from the measured one and at worst 35% (17 crystals), and the entropy, which lacks the spins' part, up to 22% too low (4)."}, "notes": ["The force constants are from frozen waves at 6 distinct wavevectors, on a superlattice that is at least 16 Å across.", "Its magnetic state has less symmetry than its space group, as has any distortion that comes with it, which can split modes, and where it makes two kinds of one named point, the softer is listed.", "The LO–TO splitting is from Born charges and ε∞ found by perturbation theory with PBEsol+U, on the crystal as relaxed in PBEsol+U, with a U of 3.32 eV on Co, so the longitudinal modes and the highest frequency are less sure than the rest.", "The optical frequencies at Γ are without the shift of the longitudinal modes.", "The sums over the modes are given whether or not the crystal survives to each temperature, and leave out anharmonicity, thermal expansion and the spins' part.", "An instability between the calculated wavevectors could be missed, as could a weak one to a uniform strain.", "The Debye temperature is that of a Debye spectrum with the same mean frequency, and can lie far from the usual one, which rests on the sound waves.", "The dispersion's lines are in the reciprocal axes of the conventional cell, and run from Γ up to the wave that doubles the primitive cell. A point with * is interpolated, which is least sure for the lowest branches, and can make a real mode imaginary. At ζ = 0 the longitudinal modes have their shift for that direction. Only the lowest and the highest modes are listed, and … stands for the rest.", "The remaining notes are on the crystal's structure and ground state.", "r²SCAN can choose the wrong magnetic order, or give one to a crystal that really has none."], "caution": "The crystal's structure or ground state is in some doubt; see the notes after the results.", "values": {"has_imaginary_modes": false, "highest_frequency_cm-1": 753, "optical_frequencies_at_gamma_cm-1": [55, 55, 58, 67, 67, 68, 73, 73, 87, 87, 100, 104, 104, 106, 106, 120, 120, 120, 124, 124, 126, 130, 133, 148, 148, 151, 154, 154, 156, 157, 157, 157, 161, 164, 164, 169, 174, 174, 175, 175, 177, 177, 180, 180, 183, 185, 185, 192, 195, 195, 196, 198, 201, 204, 204, 206, 206, 208, 211, 213, 221, 221, 222, 229, 229, 229, 231, 236, 244, 246, 246, 247, 247, 254, 256, 256, 260, 262, 264, 264, 270, 270, 270, 276, 278, 278, 279, 279, 282, 282, 285, 285, 292, 292, 294, 310, 313, 325, 328, 328, 341, 343, 346, 346, 348, 348, 360, 377, 377, 383, 387, 396, 399, 653, 667, 667, 671, 673, 675, 675, 680, 680, 685, 697, 697, 697, 704, 722, 741], "highest_longitudinal_frequency_at_gamma_cm-1": 753, "frequencies_at_zone_boundary_cm-1": {"Z": [38, 38, 38, 38, 54, 54, 57, 57, 85, 85, 85, 85, 105, 105, 105, 105, 109, 109, 109, 109, 127, 127, 127, 127, 133, 133, 135, 135, 147, 147, 147, 147, 158, 158, 164, 164, 169, 169, 169, 169, 174, 174, 174, 174, 178, 178, 183, 183, 188, 188, 188, 188, 191, 191, 197, 197, 200, 200, 209, 209, 215, 215, 215, 215, 225, 225, 234, 234, 234, 234, 240, 240, 251, 251, 254, 254, 254, 254, 256, 256, 265, 265, 271, 271, 277, 277, 278, 278, 278, 278, 279, 279, 286, 286, 286, 286, 287, 287, 321, 321, 330, 330, 333, 333, 333, 333, 355, 355, 366, 366, 366, 366, 390, 390, 393, 393, 672, 672, 672, 672, 672, 672, 689, 689, 689, 689, 691, 691, 711, 711, 750, 750], "X": [49, 49, 52, 52, 59, 59, 73, 73, 76, 76, 85, 85, 89, 89, 106, 106, 114, 114, 122, 122, 124, 124, 127, 127, 135, 136, 139, 139, 144, 144, 145, 146, 152, 152, 156, 156, 163, 163, 168, 168, 170, 170, 177, 177, 178, 178, 188, 188, 190, 190, 193, 193, 196, 196, 202, 203, 205, 205, 211, 211, 217, 217, 218, 218, 227, 227, 230, 231, 231, 231, 238, 238, 243, 243, 246, 246, 252, 252, 254, 255, 256, 256, 260, 260, 269, 269, 274, 274, 277, 278, 280, 280, 286, 286, 293, 293, 306, 307, 315, 315, 325, 325, 338, 338, 344, 345, 367, 367, 368, 368, 372, 372, 388, 388, 389, 389, 656, 657, 673, 673, 674, 675, 677, 677, 689, 689, 689, 690, 698, 698, 725, 726], "R": [52, 52, 52, 52, 67, 67, 67, 67, 84, 84, 84, 84, 103, 103, 103, 103, 115, 115, 115, 115, 127, 127, 127, 127, 135, 135, 135, 135, 142, 142, 142, 142, 157, 157, 157, 157, 166, 166, 166, 166, 174, 174, 174, 174, 179, 179, 179, 179, 187, 187, 188, 188, 195, 195, 195, 195, 204, 204, 204, 204, 218, 218, 218, 218, 230, 230, 230, 230, 237, 237, 237, 237, 247, 247, 247, 247, 253, 253, 253, 253, 261, 261, 261, 261, 272, 272, 272, 272, 279, 279, 280, 280, 289, 289, 289, 289, 312, 312, 312, 312, 330, 330, 330, 330, 358, 358, 358, 358, 373, 373, 373, 373, 382, 382, 383, 383, 672, 672, 674, 674, 680, 680, 681, 681, 684, 684, 684, 684, 711, 711, 712, 712], "M": [52, 52, 55, 55, 73, 73, 78, 78, 80, 80, 83, 83, 86, 86, 98, 98, 108, 109, 115, 115, 117, 117, 134, 134, 142, 142, 144, 144, 144, 145, 151, 151, 151, 151, 152, 152, 158, 158, 167, 167, 169, 169, 175, 176, 182, 182, 185, 185, 190, 191, 195, 195, 200, 200, 202, 202, 209, 209, 213, 213, 213, 213, 221, 221, 224, 224, 225, 226, 226, 226, 241, 241, 241, 241, 246, 246, 247, 247, 252, 252, 260, 260, 265, 265, 266, 266, 269, 269, 269, 270, 279, 280, 288, 288, 290, 290, 311, 311, 322, 323, 329, 329, 343, 343, 358, 358, 360, 360, 364, 364, 376, 376, 385, 386, 389, 389, 659, 659, 666, 669, 671, 673, 679, 681, 685, 685, 697, 698, 698, 698, 721, 721], "A": [54, 54, 54, 54, 77, 77, 77, 77, 90, 90, 90, 90, 92, 92, 92, 92, 114, 114, 114, 114, 125, 125, 125, 125, 125, 125, 125, 125, 156, 156, 156, 156, 160, 160, 160, 160, 166, 166, 166, 166, 172, 172, 173, 173, 176, 176, 176, 176, 190, 190, 190, 190, 200, 200, 200, 200, 208, 208, 208, 208, 218, 218, 219, 219, 220, 220, 220, 220, 234, 234, 234, 234, 246, 246, 246, 246, 252, 252, 253, 253, 254, 254, 254, 254, 274, 274, 275, 275, 279, 279, 279, 279, 287, 287, 287, 287, 317, 317, 317, 317, 335, 335, 335, 335, 366, 366, 366, 366, 373, 373, 373, 373, 377, 377, 377, 377, 670, 670, 672, 672, 677, 677, 677, 677, 688, 688, 689, 689, 708, 708, 708, 708]}, "dispersion_cm-1": {"(ζ, 0, 0)": {"ζ = 0": [0, 0, 0, 55, 55, 58, 67, 68, 68, 73, 73, 87, 87, 100, 104, 105, 106, 114, 120, "…", 697, 697, 697, 704, 722, 741], "ζ = 1/4*": [28, 31, 52, 53, 54, 55, 67, 72, 74, 77, 79, 80, 90, 93, 104, "…", 695, 702, 710, 712, 736], "ζ = 1/2": [49, 49, 52, 52, 59, 59, 73, 73, 76, 76, 85, 85, 89, 89, 106, 106, 114, "…", 690, 697, 698, 725, 726]}, "(ζ, ζ, 0)": {"ζ = 0": [0, 0, 0, 55, 55, 58, 67, 68, 68, 73, 73, 87, 87, 100, 104, 105, 106, 114, 120, "…", 697, 697, 697, 704, 722, 741], "ζ = 1/4*": [38, 40, 52, 54, 55, 67, 72, 77, 77, 79, 80, 82, 86, 91, 98, "…", 698, 701, 702, 714, 732], "ζ = 1/2": [52, 52, 55, 55, 73, 73, 78, 78, 80, 80, 83, 83, 86, 86, 98, 98, 108, 109, 115, 115, "…", 681, 685, 685, 697, 698, 698, 698, 721, 721]}, "(0, 0, ζ)": {"ζ = 0": [0, 0, 0, 55, 55, 58, 67, 67, 71, 73, 73, 87, 87, 100, 104, 104, 106, 106, 120, 120, 120, 124, 124, 126, "…", 697, 697, 704, 722, 741, 753], "ζ = 1/4*": [19, 19, 40, 55, 55, 55, 55, 58, 77, 80, 80, 86, 86, 102, 104, 104, 105, 105, 118, 121, 121, 125, "…", 695, 706, 718, 745, 753], "ζ = 1/2": [38, 38, 38, 38, 54, 54, 57, 57, 85, 85, 85, 85, 105, 105, 105, 105, 109, 109, 109, 109, 127, 127, 127, 127, 133, 133, 135, 135, 147, 147, 147, 147, 158, 158, 164, 164, 169, 169, 169, 169, 174, 174, 174, 174, 178, 178, "…", 672, 672, 672, 672, 689, 689, 689, 689, 691, 691, 711, 711, 750, 750]}}, "density_of_states": {"bin_width_cm-1": 40, "percent_of_modes": [0, 6, 8, 11, 15, 12, 14, 7, 5, 7, 0, 0, 0, 0, 0, 0, 5, 6, 1]}, "mean_frequency_cm-1": 269, "mean_frequency_by_element_cm-1": {"Ba": 83, "Ca": 209, "Co": 210, "N": 405}, "debye_temperature_of_the_mean_frequency_K": 516, "widest_gap_cm-1": 254, "branch_groups": [{"branches": 116, "range_cm-1": [0, 399], "kinetic_energy_percent": {"Ca": 41, "N": 29, "Co": 19, "Ba": 10}}, {"branches": 16, "range_cm-1": [653, 753], "kinetic_energy_percent": {"N": 87, "Co": 13}}], "zero_point_energy_meV_per_atom": 50.0, "vibrational_free_energy_meV_per_atom": {"50 K": 50, "100 K": 47, "200 K": 34, "298 K": 12, "600 K": -95, "1000 K": -294}, "vibrational_entropy_J_per_K_mol_atoms": {"50 K": 2.0, "100 K": 7.2, "200 K": 17.6, "298 K": 25.5, "600 K": 41.4, "1000 K": 53.8}, "isochoric_heat_capacity_J_per_K_mol_atoms": {"50 K": 4.3, "100 K": 11.3, "200 K": 18.4, "298 K": 21.2, "600 K": 23.8, "1000 K": 24.5}, "isochoric_specific_heat_at_298_K_J_per_g_K": 0.494, "mean_on_site_force_constant_N_per_m": {"Ba": 67, "Ca": 113, "Co": 234, "N": 166}, "rms_displacement_along_one_axis_at_298_K_Å": {"Ba": 0.108, "Ca": 0.086, "Co": 0.082, "N": 0.096}, "rms_displacement_along_one_axis_at_0_K_Å": {"Ba": 0.041, "Ca": 0.048, "Co": 0.043, "N": 0.063}, "rms_displacement_by_axis_at_298_K_Å": {"Ba": {"c": 0.135, "perpendicular to c": 0.091}, "Ca": {"c": 0.083, "perpendicular to c": 0.088}, "Co": {"c": 0.075, "perpendicular to c": 0.085}, "N": {"c": 0.08, "perpendicular to c": 0.103}}}, "structure": {"origin_choice": 2, "cell": {"a": 8.317, "c": 12.102}, "sites": [["Ba", "4c", 0.25, 0.25, 0.156], ["Ca", "16g", 0.0844, 0.6302, 0.0944], ["Co", "8f", 0.0931, 0.9069, 0.25], ["N", "16g", 0.069, 0.6257, 0.8951]], "relaxed_in": "r²SCAN", "starting_structure": "a measured one from the Crystallography Open Database"}, "ground_state": {"method": "r²SCAN", "program": "dft", "energy_above_hull_meV_per_atom": 0, "magnetic_order": "antiferromagnetic"}, "notes_on_the_results": {"notes": ["The zone's boundary is listed only where a wave doubles the cell. The softest mode there has 35% of its kinetic energy on Ba, 33% on Ca, 20% on Co and 12% on N, and moves the atoms mostly perpendicular to c.", "The forces are those of its calculated antiferromagnetic order at 0 K.", "The remaining notes are on the crystal's structure and ground state.", "Without a U, the gap in r²SCAN of a compound with moments on an open d shell can be several times too narrow."]}, "run_times": {"this_property": ["r²SCAN single point, 52 runs (88 atoms, 32 k-points, spin-polarised): 4.5 to 11 min each on 16 vCPUs, summing to 7.7 h.", "r²SCAN single point, 101 runs (176 atoms, 16 k-points, spin-polarised): 8.1 to 18 min each on 32 vCPUs, summing to 19 h.", "PBEsol+U single point, 4 runs (88 atoms, spin-polarised): from 44 s (8 k-points) to 2.5 min (36 k-points) on 16 vCPUs, summing to 6.0 min.", "PBEsol+U search for the lowest filling of the orbitals (88 atoms, 2 k-points, spin-polarised, light settings): 80 s on 4 vCPUs (AMD EPYC).", "PBEsol+U relaxation (88 atoms, 3×3×3 k-mesh, spin-polarised, 5 steps): 2.5 min on 16 vCPUs (AMD EPYC).", "PBEsol+U single point with band energies, 2 runs (88 atoms, 36 k-points, spin-polarised): 3.9 min (bands at 17 k-points) and 8.6 min (bands at 53 k-points) on 16 vCPUs (AMD EPYC).", "PBEsol+U DFPT permittivity and Born charges with their ground state (88 atoms, 3×3×3 k-mesh, 4×4×4 k-mesh for the field's response in a reduced basis, spin-polarised): 78 min on 32 vCPUs (Intel Xeon).", "phonopy, phonon spectrum and thermal properties from given force constants (44 atoms): 7 s on 4 vCPUs (AMD EPYC).", "phonopy, phonon density of states from given force constants (44 atoms): 3 s on 4 vCPUs (AMD EPYC).", "phonopy, phonon dispersion from given force constants (44 atoms): 3 s on 4 vCPUs (Intel Xeon).", "Together these used 777 vCPU-hours."]}}